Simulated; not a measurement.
{"material": "amorphous SiO₂/largely crystalline HfO₂ with an oxide layer of 50% Sr and 50% Ta", "family": "dipole layers between amorphous silica and largely crystalline hafnia", "design": {"dopant": "Ta", "codopant": "Sr", "share": 50}, "added_cations_1e14_per_cm2": {"Sr": 3.63, "Ta": 3.63}, "method": "Learned potentials made this structure. NEP89 quenched the two films, and PET-MAD relaxed them, and then, with every mass set to 25 u, melted the middle of the stack at 5000 K, held it at 3200 K for 4.5 ps, cooled it to 1400 K in 9 ps and then to 100 K, and relaxed it. r²SCAN at 500 eV (PAW, Γ point, dipole correction) then relaxed it for up to 12 steps, towards 0.12 eV/Å. Atoms tagged 0 stayed where the potentials put them, and those tagged 2 moved as one body. The undoped stacks' and crystalline oxides' values were calculated beforehand in the DFT code, with the same PAW files. A threshold shift is the vacuum step of a blank, which is the same stack with a layer of HfO₂, less this stack's.", "check_against_measurements": "This method missed its check: for six elements, differences between mean shifts were 0.32 V off, where 0.25 was allowed and predicting no change gives 0.44. That supports a large change's direction, and not its size. The other quantities are unchecked. Measured with Sr alone, in other stacks: the most negative of five caps of unknown dose (Kirsch et al., Applied Physics Letters, 2008), whose shifts were 0.25 to 0.6 V in size (Sivasubramani et al., VLSI Symposium 2007).", "limits": "There is no silicon channel, gate metal or fixed charge, and the layer was put at the interface by hand. The potentials have no explicit long-range electrostatics. PET-MAD's energies favour large dipoles more than r²SCAN's do, so it probably exaggerates differences between layers. The slab's free faces can set its gap. The melt's height is fixed by an assumed volume for each oxide, which the added thickness mostly repeats.", "note": "This is one small glass. Its step scatters from glass to glass by 0.6 to 1.2 V, depending on the layer, so only the mean of many is a prediction. A state's shares are as the DFT code divides it among the atoms, and another division would give other shares.", "zero_of_the_shifts": "The blank only adds HfO₂ to HfO₂, which should shift nothing, yet its vacuum step lies 0.26 ± 0.05 V from that of the stack with no layer, for an unknown cause. So the zero of these shifts is unsure by about that much, and those from the blank were mostly more negative than the measured ones.", "threshold_shift_of_all_cells_V": {"mean": -0.627, "standard_error": 0.074, "cells": 128, "mean_from_the_stack_with_no_layer": -0.362}, "r2SCAN": {"vacuum_step_hafnia_less_silica_eV": -0.365, "slab_gap_eV": 3.812, "highest_filled_state_shares": {"Si": 0.04, "O": 0.94, "Hf": 0.01, "Ta": 0.0, "Sr": 0.01}, "lowest_empty_state_shares": {"Si": 0.14, "O": 0.51, "Hf": 0.1, "Ta": 0.23, "Sr": 0.02}, "threshold_shift_V": -1.61, "largest_force_left_eV_per_angstrom": 0.172, "dopants": {"Sr": {"effective_coordination_number": 5.06, "oxygen_bond_angstrom": 2.506, "share_of_its_oxygens_on_Si": 0.85, "share_of_its_oxygens_on_Hf": 0.25}, "Ta": {"effective_coordination_number": 5.32, "oxygen_bond_angstrom": 1.949, "share_of_its_oxygens_on_Si": 0.29, "share_of_its_oxygens_on_Hf": 0.47}}, "Si_O_Si_bridges": 41, "oxygens_on_one_Si": 14, "O_O_bonds": 0}, "structure_from_the_learned_potentials": {"cell_angstrom": [10.5, 10.5, 30.0], "elements": "Si Si O O O Si O Si Si O O Si O O Si O O O O O O Si O O Si Si Si Si O O O Si O O O O Si O Si O O O O O Si O O O Si O O Si O Si O O Si O O O Si O Si O O O O O Si O Si O O O O Hf O Hf O Hf O O Hf O Hf Hf O O Hf O O O Hf O Hf O Hf O O O Hf O Hf O Hf Hf O Hf O O O O O O O O O O O O Hf O O O O Hf Hf O O Hf O O O Hf Hf Hf O Hf O O Hf O O O O O Ta O O Ta O Sr Sr O O O Ta Ta O Sr O O O Sr O O", "tags": "0110110001000111101101101011110110011101111111001001001110100000110001002121111122221222211212122111112211122121112121212212121212222122211122111111111111111111111111", "positions_angstrom": [[5.265, 9.789, 6.48], [7.498, 5.822, 9.522], [2.907, 4.932, 16.58], [4.364, 3.748, 6.884], [0.597, 5.154, 11.571], [3.389, 6.427, 16.455], [2.082, 4.79, 7.535], [4.171, 7.804, 8.493], [0.012, 1.104, 7.206], [8.401, 9.043, 12.759], [4.382, 6.175, 8.212], [0.307, 8.926, 6.215], [2.952, 1.602, 7.69], [8.24, 1.216, 12.51], [0.81, 6.287, 12.724], [7.095, 2.408, 10.637], [6.017, 9.111, 11.41], [5.263, 8.869, 7.857], [8.616, 5.393, 10.62], [5.582, 9.341, 16.799], [6.665, 4.502, 9.005], [5.431, 7.706, 11.126], [1.786, 2.938, 9.425], [0.81, 10.486, 6.318], [1.872, 1.027, 16.486], [8.231, 9.89, 6.452], [3.647, 6.357, 13.312], [9.431, 8.625, 11.573], [3.318, 4.779, 12.981], [0.391, 1.654, 16.218], [0.596, 0.721, 8.705], [9.188, 0.008, 12.938], [0.306, 7.054, 18.813], [3.448, 6.298, 5.844], [4.139, 8.991, 5.554], [10.478, 7.572, 12.138], [3.592, 0.835, 13.87], [10.223, 10.099, 11.678], [2.056, 1.378, 9.023], [4.886, 6.85, 12.394], [2.302, 7.015, 12.622], [3.097, 10.222, 12.874], [6.428, 6.779, 10.231], [7.796, 3.818, 12.797], [9.987, 4.509, 10.59], [3.942, 2.156, 12.886], [1.498, 8.148, 5.424], [10.365, 4.466, 9.011], [8.224, 2.665, 11.807], [6.758, 9.815, 5.793], [2.825, 8.132, 7.634], [5.995, 3.365, 9.926], [8.307, 6.558, 8.304], [2.994, 7.885, 6.027], [4.068, 7.951, 10.096], [2.877, 0.503, 10.046], [4.469, 3.679, 12.724], [8.932, 0.849, 6.843], [0.475, 6.026, 14.234], [9.318, 9.075, 5.526], [3.603, 5.219, 7.104], [0.397, 2.699, 7.096], [4.455, 2.186, 7.491], [5.073, 0.924, 6.654], [4.991, 3.776, 11.141], [5.53, 4.032, 13.868], [5.297, 2.321, 8.89], [10.45, 8.149, 7.633], [1.056, 3.74, 8.205], [9.184, 8.286, 10.042], [9.045, 8.014, 8.463], [8.076, 9.159, 7.885], [2.132, 5.667, 24.516], [1.824, 9.987, 16.888], [9.128, 5.667, 24.513], [9.053, 8.236, 18.91], [8.967, 7.495, 16.966], [3.965, 5.789, 20.465], [8.989, 6.979, 20.483], [7.498, 0.441, 20.412], [9.121, 2.857, 24.572], [2.126, 0.416, 24.522], [0.379, 1.708, 24.15], [0.382, 0.455, 22.567], [8.999, 3.314, 19.117], [9.134, 9.546, 23.053], [9.132, 0.418, 24.524], [0.378, 3.181, 22.764], [3.88, 6.956, 24.149], [9.151, 3.292, 14.984], [3.774, 9.372, 18.979], [5.629, 8.106, 24.576], [7.21, 5.926, 20.463], [5.625, 0.416, 24.509], [1.918, 8.42, 18.519], [7.387, 0.449, 22.566], [2.13, 4.294, 23.045], [9.129, 4.51, 20.861], [2.433, 6.967, 19.958], [2.07, 9.643, 20.937], [5.706, 3.21, 18.523], [4.312, 2.054, 19.624], [9.125, 4.292, 23.047], [7.366, 5.703, 22.566], [0.43, 5.727, 20.313], [3.746, 0.33, 20.429], [0.186, 9.575, 18.848], [5.622, 4.296, 23.049], [2.132, 2.858, 24.573], [5.491, 7.144, 20.354], [2.13, 8.109, 24.574], [9.87, 0.204, 14.348], [7.949, 10.421, 16.066], [8.663, 2.105, 17.523], [7.384, 8.427, 22.764], [9.428, 1.636, 20.168], [5.625, 5.664, 24.527], [9.111, 9.699, 20.956], [3.868, 0.447, 22.561], [7.312, 4.612, 18.885], [5.63, 9.538, 23.045], [5.622, 2.857, 24.573], [4.084, 4.458, 18.939], [3.881, 8.423, 22.756], [5.633, 10.127, 20.888], [3.874, 1.707, 24.142], [2.48, 3.165, 19.199], [3.877, 3.171, 22.748], [5.688, 4.584, 20.986], [7.379, 6.956, 24.15], [0.382, 8.427, 22.754], [0.384, 5.704, 22.562], [7.372, 3.177, 22.754], [0.367, 0.295, 20.476], [0.382, 6.96, 24.144], [2.131, 9.544, 23.047], [3.884, 5.7, 22.565], [5.543, 8.384, 18.536], [1.927, 1.591, 20.314], [3.827, 6.726, 14.858], [7.375, 1.71, 24.145], [9.135, 8.106, 24.576], [5.047, 0.392, 14.45], [2.105, 7.435, 16.781], [9.348, 4.79, 17.46], [7.866, 5.74, 15.148], [9.025, 1.547, 15.801], [7.381, 9.557, 18.953], [7.107, 2.025, 15.086], [6.107, 0.437, 16.02], [0.548, 4.004, 19.105], [0.155, 8.319, 15.425], [5.032, 0.608, 11.14], [7.196, 7.014, 18.54], [2.425, 2.114, 17.544], [4.533, 6.947, 17.529], [7.885, 5.797, 17.079], [7.257, 3.952, 14.709], [7.048, 2.235, 19.669], [0.781, 4.258, 15.93], [2.64, 1.315, 15.064], [6.552, 4.24, 16.608], [9.638, 3.006, 11.094], [2.013, 9.135, 11.211], [5.512, 1.686, 17.239], [2.212, 4.551, 20.925]]}, "structure_after_r2SCAN": {"cell_angstrom": [10.5, 10.5, 30.0], "elements": "Si Si O O O Si O Si Si O O Si O O Si O O O O O O Si O O Si Si Si Si O O O Si O O O O Si O Si O O O O O Si O O O Si O O Si O Si O O Si O O O Si O Si O O O O O Si O Si O O O O Hf O Hf O Hf O O Hf O Hf Hf O O Hf O O O Hf O Hf O Hf O O O Hf O Hf O Hf Hf O Hf O O O O O O O O O O O O Hf O O O O Hf Hf O O Hf O O O Hf Hf Hf O Hf O O Hf O O O O O Ta O O Ta O Sr Sr O O O Ta Ta O Sr O O O Sr O O", "tags": "0110110001000111101101101011110110011101111111001001001110100000110001002121111122221222211212122111112211122121112121212212121212222122211122111111111111111111111111", "positions_angstrom": [[5.265, 9.789, 6.48], [7.519, 5.809, 9.524], [3.152, 4.858, 16.389], [4.364, 3.748, 6.884], [0.623, 5.09, 11.588], [3.565, 6.375, 16.394], [2.082, 4.79, 7.535], [4.171, 7.804, 8.493], [0.012, 1.104, 7.206], [8.351, 8.93, 12.658], [4.382, 6.175, 8.212], [0.307, 8.926, 6.215], [2.952, 1.602, 7.69], [8.286, 1.139, 12.457], [0.878, 6.213, 12.748], [7.168, 2.374, 10.581], [6.079, 9.168, 11.241], [5.263, 8.869, 7.857], [8.628, 5.356, 10.623], [5.709, 9.331, 16.797], [6.665, 4.502, 9.005], [5.476, 7.751, 11.081], [1.796, 2.939, 9.417], [0.81, 10.486, 6.318], [2.014, 0.916, 16.405], [8.231, 9.89, 6.452], [3.735, 6.385, 13.288], [9.477, 8.519, 11.57], [3.482, 4.793, 12.989], [0.754, 1.592, 15.607], [0.596, 0.721, 8.705], [9.138, -0.123, 12.91], [0.394, 6.96, 18.839], [3.448, 6.298, 5.844], [4.139, 8.991, 5.554], [10.504, 7.482, 12.184], [3.942, 0.741, 13.928], [10.255, 9.996, 11.713], [2.056, 1.378, 9.023], [4.951, 6.945, 12.38], [2.355, 6.961, 12.585], [3.333, 10.205, 12.902], [6.456, 6.774, 10.224], [7.921, 3.732, 12.789], [10.005, 4.476, 10.595], [4.085, 2.145, 13.008], [1.498, 8.148, 5.424], [10.365, 4.466, 9.011], [8.291, 2.592, 11.766], [6.758, 9.815, 5.793], [2.825, 8.132, 7.634], [6.042, 3.34, 9.926], [8.307, 6.558, 8.304], [2.994, 7.885, 6.027], [4.078, 7.95, 10.091], [2.87, 0.503, 10.054], [4.61, 3.661, 12.796], [8.932, 0.849, 6.843], [0.605, 5.951, 14.27], [9.318, 9.075, 5.526], [3.603, 5.219, 7.104], [0.397, 2.699, 7.096], [4.455, 2.186, 7.491], [5.073, 0.924, 6.654], [5.083, 3.708, 11.187], [5.7, 4.02, 13.901], [5.297, 2.321, 8.89], [10.45, 8.149, 7.633], [1.056, 3.74, 8.205], [9.263, 8.22, 10.032], [9.045, 8.014, 8.463], [8.076, 9.159, 7.885], [2.216, 5.526, 24.514], [1.77, 9.904, 16.861], [9.211, 5.526, 24.511], [9.148, 8.136, 18.963], [9.044, 7.442, 16.996], [4.038, 5.657, 20.472], [9.075, 6.837, 20.507], [7.59, 0.333, 20.406], [9.205, 2.716, 24.57], [2.21, 0.275, 24.52], [0.462, 1.567, 24.148], [0.466, 0.314, 22.565], [9.087, 3.197, 19.123], [9.218, 9.404, 23.051], [9.216, 0.277, 24.522], [0.462, 3.04, 22.762], [3.964, 6.815, 24.147], [9.345, 3.292, 14.987], [3.873, 9.237, 18.965], [5.713, 7.965, 24.574], [7.278, 5.808, 20.471], [5.709, 0.275, 24.507], [1.992, 8.319, 18.58], [7.471, 0.308, 22.564], [2.214, 4.153, 23.043], [9.227, 4.37, 20.857], [2.518, 6.843, 19.982], [2.146, 9.51, 20.908], [5.763, 3.134, 18.471], [4.398, 1.9, 19.544], [9.209, 4.151, 23.045], [7.449, 5.562, 22.564], [0.508, 5.612, 20.326], [3.838, 0.196, 20.422], [0.265, 9.481, 18.881], [5.706, 4.155, 23.047], [2.216, 2.717, 24.571], [5.557, 7.008, 20.331], [2.214, 7.968, 24.572], [9.782, -0.03, 14.344], [8.13, 10.485, 16.3], [9.409, 2.021, 17.501], [7.468, 8.286, 22.762], [9.48, 1.547, 20.262], [5.709, 5.523, 24.525], [9.19, 9.572, 20.943], [3.951, 0.306, 22.559], [7.39, 4.501, 18.888], [5.714, 9.397, 23.043], [5.706, 2.716, 24.571], [4.115, 4.345, 18.914], [3.964, 8.282, 22.754], [5.72, 10.027, 20.883], [3.958, 1.566, 24.14], [2.539, 3.026, 19.241], [3.96, 3.03, 22.746], [5.766, 4.436, 20.967], [7.463, 6.815, 24.148], [0.466, 8.286, 22.752], [0.468, 5.563, 22.56], [7.456, 3.036, 22.752], [0.44, 0.203, 20.489], [0.466, 6.819, 24.142], [2.215, 9.403, 23.045], [3.968, 5.559, 22.563], [5.656, 8.297, 18.497], [2.03, 1.47, 20.374], [3.91, 6.828, 14.811], [7.459, 1.569, 24.143], [9.218, 7.965, 24.574], [5.475, 0.312, 14.275], [2.274, 7.315, 16.864], [9.435, 4.763, 17.506], [7.985, 5.707, 15.164], [9.299, 1.502, 15.731], [7.467, 9.449, 18.973], [7.373, 1.973, 15.105], [6.305, 0.402, 16.01], [0.65, 3.935, 19.111], [0.266, 8.211, 15.497], [5.056, 0.651, 11.118], [7.304, 6.922, 18.585], [2.279, 2.029, 17.562], [4.776, 6.847, 17.413], [7.971, 5.736, 17.107], [7.443, 3.912, 14.72], [7.196, 2.055, 19.421], [0.946, 4.198, 16.053], [3.237, 1.033, 15.326], [6.699, 4.15, 16.597], [9.691, 2.947, 11.037], [2.082, 9.162, 11.324], [5.59, 1.681, 17.126], [2.3, 4.408, 20.936]]}, "run_times": ["melt and quench of 2 cells with the learned potential PET-MAD, 64 runs (166 atoms): 3,141 to 6,192 s each on 4 vCPUs (AMD EPYC).", "r²SCAN relaxation, 128 runs (166 atoms): 117 to 1,399 s each on 16 vCPUs (AMD EPYC, Intel Xeon).", "HSE06 single point, 4 runs (166 atoms): 472 to 750 s each on 16 vCPUs (AMD EPYC, Intel Xeon)."]}